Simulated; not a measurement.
{"formula": "Mg3AuSn", "space_group": "Pmma", "property": "electric field gradients and quadrupole couplings", "method": {"name": "r²SCAN", "program": "dft", "known_error": "These runs use's own PAW data, which differ from the ground state's."}, "notes": ["The gradients are for atoms at rest. Vzz is the tensor's principal value of largest size. A coupling is the size of eQVzz/h, for the isotope's tabulated quadrupole moment Q (Stone, IAEA, INDC(NDS)-0833, 2021). A site's number counts its element's sites in the structure's order.", "Spin–orbit coupling is left out, which can move the gradients at and beside Au and Sn. In our tests it moved some heavy elements' by next to nothing, and Bi's in Bi₂Se₃ by over half."], "caution": "Some of these results are doubtful; see the notes after them.", "structure": {"cell": {"a": 8.924, "b": 3.131, "c": 7.734}, "sites": [["Mg", "2e", 0.25, 0, 0.0703], ["Mg", "4i", 0.0445, 0, 0.7067], ["Au", "2b", 0, 0.5, 0], ["Sn", "2f", 0.25, 0.5, 0.4517]], "relaxed_in": "r²SCAN", "starting_structure": "a calculated one from the Alexandria database"}, "values": {"sites": {"Mg1": {"Vzz_1e21_V_per_m2": 2.06, "asymmetry": 0.53, "isotope": "25Mg", "quadrupole_coupling_size_MHz": 9.9, "highest_NQR_line_MHz": 2.83}, "Mg2": {"Vzz_1e21_V_per_m2": 1.55, "asymmetry": 0.49, "isotope": "25Mg", "quadrupole_coupling_size_MHz": 7.46, "highest_NQR_line_MHz": 2.15}, "Au": {"Vzz_1e21_V_per_m2": 4.01, "asymmetry": 0.43, "Vzz_axis": "at 34° to its shortest bond (to Mg)", "isotope": "197Au", "quadrupole_coupling_size_MHz": 53.0, "highest_NQR_line_MHz": 27.3}, "Sn": {"Vzz_1e21_V_per_m2": 11.5, "asymmetry": 0.06}}}, "ground_state": {"method": "r²SCAN", "program": "dft", "energy_above_hull_meV_per_atom": 109, "magnetic_order": "none"}, "notes_on_the_results": {"notes": ["At Au, a coarser mesh of k-points changes the gradient by 17%.", "By Löwdin's projections in the DFT code, Au's d orbitals hold 9.83 electrons, and dxy + dx²−y² − (dxz + dyz)/2 − dz² is −0.01, with z along the axis of Vzz. These counts move charge from anions to cations, so they compare only between sites with like neighbours, and to about 0.03 electron. A positive imbalance makes Vzz more positive, but uneven p orbitals, which aren't counted, often outweigh it.", "The gradient at Au is less sure than the known error says. Those of linear gold(I) were 11 to 38% too small, and those of square-planar gold(III) up to 1.9 mm/s off, most of all where the measured one is near zero.", "At Mg1, Mg2 and Sn, a coarser mesh of k-points may change the gradient by up to a quarter, or by 0.04 × 10²¹ V/m² where it is small."]}, "run_times": {"this_property": ["r²SCAN single point with electric field gradients (10 atoms, 1,872 k-points): 2.3 min on 4 vCPUs (Intel Xeon).", "r²SCAN single point with electric field gradients on a coarser k-mesh as a check (10 atoms, 840 k-points): 70 s on 4 vCPUs (Intel Xeon).", "r²SCAN single point (10 atoms, 384 k-points): 19 s on 4 vCPUs (AMD EPYC).", "Together these used 15 vCPU-minutes."]}}